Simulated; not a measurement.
{"formula": "Y2Co2SnGeC", "space_group": "Cm", "property": "band gap", "method": {"name": "HSE06, without phonons or spin–orbit coupling", "program": "our DFT code", "known_error": "In our tests HSE06 closed several narrow gaps, of up to 0.3 eV, and an optical one of 0.75 eV. A zero can also be false where the real crystal has a lower symmetry."}, "notes": ["The remaining notes are on the crystal's structure and ground state.", "r²SCAN puts the magnetic metals Cr, Fe and Co too low in energy beside many of their compounds, so one that has been made can seem unstable, most of all where that element is among its competing phases.", "r²SCAN can give a metal moments that are too large, or that the real one lacks, and can choose the wrong order."], "structure": {"cell": {"a": 11.034, "b": 3.998, "c": 7.015, "beta": 128.4}, "sites": [["Y", "2a", 0, 0, 0], ["Y", "2a", 0.1111, 0, 0.5681], ["Co", "2a", 0.3605, 0, 0.1815], ["Co", "2a", 0.7303, 0, 0.3377], ["Sn", "2a", 0.3936, 0, 0.577], ["Ge", "2a", 0.72, 0, 0.9863], ["C", "2a", 0.5489, 0, 0.2724]], "relaxed_in": "r²SCAN", "starting_structure": "a calculated one from the Open Quantum Materials Database"}, "values": {"band_gap_eV": 0.0, "sizes_of_the_largest_moments_within_atomic_spheres_μB": {"Co": 1.5}}, "ground_state": {"method": "r²SCAN", "program": "our DFT code", "energy_above_hull_meV_per_atom": 41, "band_gap_eV": 0.0, "band_gap_with_spin_orbit_eV": 0.0, "magnetic_order": "antiferromagnetic"}, "repeats": [{"of": "relaxation and ground state", "report": ["VASP relaxed Y₂Co₂SnGeC again in r²SCAN, from our DFT code's structure but with its own starting spins, with VASP's own PAW files and energies of the elements. Our DFT code's values are in brackets.", "It has space group Cm, with a = 11.032 Å (11.034 Å), b = 3.998 Å (3.998 Å), c = 7.019 Å (7.015 Å), β = 128.42° (128.40°), and no atom shifted by more than 0.006 Å within the cell.", "Formation energy: −0.518 eV per atom (−0.520).", "Volume: 17.33 Å³ per atom (17.33).", "Gap in HSE06: 0.00 eV (0.00).", "Gap in r²SCAN: 0.00 eV (0.00).", "Net moment: 0.00 μB per formula unit (0.00).", "Largest site moment: 0.81 μB (0.83).", "Magnetism: antiferromagnetic, with no net moment. Spins are parallel out to 3.03 Å, and opposed in all of the Co1–Co2 pairs at 3.51 Å and in none of the Co1–Co1 pairs at 4.00 Å. The moments within atomic spheres, whose radii are about 0.4 of each atom's shortest bond and so grow with it, are Co1 ±0.78, Co2 ±0.81 μB.", "This is the lowest state found from 13 collinear starts. On the structure relaxed from parallel spins, rougher runs with fewer k-points give the states these energies in meV per Co, by the share of Co1–Co2 pairs that are opposed: half at 3.04 Å, all at 3.48 Å, half at 5.52 Å and all at 5.71 Å, −22; half at 3.04 Å, all at 3.48 Å, half at 5.52 Å and none at 5.71 Å, −22; this order (none at 3.04 Å, all at 3.48 Å, all at 5.52 Å and none at 5.71 Å), −21; none at 3.04 Å, all at 3.48 Å, none at 5.52 Å and all at 5.71 Å, −17.1; all at 3.04 Å, all at 3.48 Å, none at 5.52 Å and none at 5.71 Å (0.2 to 0.5 μB on Co), −2.3; parallel (0.3 μB on Co), 0. With each relaxed and with the full k-points, this state lies 24 meV per Co below parallel spins. The order that is lowest in the list has no final run to set against this one, so the pattern of the opposed spins is in doubt. The list leaves out the state without moments, which lies at +0.6."], "run_times": {"this_calculation": ["The learned potential PET-OMat, finite-difference Hessian to precondition DFT's relaxation, 4 runs: from 12 s (7 atoms) to 14 s (14 atoms) on 4 vCPUs (AMD EPYC), summing to 51 s."]}}, {"of": "a hybrid functional", "report": ["HSE06 couldn't be repeated in VASP. The electrons did not reach self-consistency."]}], "run_times": {"this_property": ["Our DFT code, HSE06 single point with band energies (28 atoms, 36 k-points, bands at 12 k-points, spin-polarised): 4.1 min on 32 vCPUs (AMD EPYC).", "Our DFT code, HSE06 single point (28 atoms, 36 k-points, spin-polarised): 1.9 min on 32 vCPUs (AMD EPYC).", "Together these used 3.2 vCPU-hours."]}}